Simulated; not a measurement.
{"formula": "Li2MnF6", "space_group": "P-3m1", "property": "electric field gradients and quadrupole couplings", "method": {"name": "r²SCAN+U (U = 1.7 eV on Mn)", "program": "dft", "known_error": "In our tests on 74 crystals, none a known magnet or with a U, 83 quadrupole couplings lay typically 10% from the measured ones, but small ones can be far off, and in four salts with nearly degenerate d orbitals Fe's Mössbauer splittings were mostly 1.6 to 3 times too large."}, "notes": ["The gradients are for atoms at rest. Vzz is the tensor's principal value of largest size. A coupling is the size of eQVzz/h, for the isotope's tabulated quadrupole moment Q (Stone, IAEA, INDC(NDS)-0833, 2021). A site's number counts its element's sites in the structure's order.", "The gradients are those of the magnetic state, whose order, uneven filling of the orbitals or slight distortion can give a site a gradient or an asymmetry that the structure's symmetry forbids. Where it makes a site's atoms differ, the largest is given. An NQR line leaves out the hyperfine field of that order, which would split it.", "The remaining notes are on the crystal's structure and ground state.", "In our tests on five chlorides and bromides, the gap in r²SCAN with a U was up to 1.5 eV too narrow. We have tested no fluoride, whose gap may be several eV too narrow.", "r²SCAN+U can choose the wrong magnetic order, or give one to a crystal that really has none."], "caution": "The crystal's structure or ground state is in some doubt; see the notes after the results.", "values": {"sites": {"Li": {"Vzz_1e21_V_per_m2": -0.071, "asymmetry": 0.45, "isotope": "7Li", "quadrupole_coupling_size_MHz": 0.068, "highest_NQR_line_MHz": 0.035}, "Mn1": {"Vzz_1e21_V_per_m2": 1.48, "asymmetry": 0.0, "Vzz_axis": "along c", "isotope": "55Mn", "quadrupole_coupling_size_MHz": 11.8, "highest_NQR_line_MHz": 3.54}, "Mn2": {"Vzz_1e21_V_per_m2": -0.084, "asymmetry": 0.0, "Vzz_axis": "along c", "isotope": "55Mn", "quadrupole_coupling_size_MHz": 0.667, "highest_NQR_line_MHz": 0.2}, "F1": {"Vzz_1e21_V_per_m2": 12.7, "asymmetry": 0.03}, "F2": {"Vzz_1e21_V_per_m2": 15.0, "asymmetry": 0.19}, "F3": {"Vzz_1e21_V_per_m2": 14.5, "asymmetry": 0.19}}}, "structure": {"cell": {"a": 8.462, "c": 4.376}, "sites": [["Li", "6g", 0.3429, 0, 0], ["Mn", "1a", 0, 0, 0], ["Mn", "2d", "1/3", "2/3", 0.492], ["F", "6i", 0.105, 0.895, 0.2182], ["F", "6i", 0.232, 0.768, 0.7281], ["F", "6i", 0.4354, 0.5646, 0.2517]], "relaxed_in": "r²SCAN+U (U = 1.7 eV on Mn)", "starting_structure": "a calculated one from the Materials Project"}, "ground_state": {"method": "r²SCAN+U", "program": "dft", "energy_above_hull_meV_per_atom": 32, "magnetic_order": "ferromagnetic", "kind_of_order_is_decided_in_this_method": false}, "notes_on_the_results": {"notes": ["By Löwdin's projections, Mn1's d orbitals hold 4.77 electrons, and dxy + dx²−y² − (dxz + dyz)/2 − dz² is −0.03, with z along the axis of Vzz; Mn2's d orbitals hold 4.73 electrons, and dxy + dx²−y² − (dxz + dyz)/2 − dz² is −0.01, with z along the axis of Vzz. These counts move charge from anions to cations, so they compare only between sites with like neighbours, and to about 0.03 electron. A positive imbalance makes Vzz more positive, but uneven p orbitals, which aren't counted, often outweigh it.", "The remaining notes are on the crystal's structure and ground state.", "The crystal lies 32 meV per atom above another structure of this formula, one from the Materials Project in space group P4_2/mnm.", "The magnetic order is undecided, since the lowest states are too close to rank with confidence.", "The gap depends on the order: in r²SCAN+U and on the same k-points, another state, with opposed spins and no net moment, has a gap that is 0.21 eV wider."]}, "run_times": {"this_property": ["r²SCAN+U single point with electric field gradients (27 atoms, 250 k-points, spin-polarised): 15 s on 16 vCPUs (AMD EPYC).", "r²SCAN+U single point (27 atoms, 250 k-points, spin-polarised): 35 s on 16 vCPUs (AMD EPYC).", "Together these used 13 vCPU-minutes."]}}